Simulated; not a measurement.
{"material": "ScGe", "structure_type": "space group Cmcm", "space_group": "Cmcm (63)", "method": "Plane-wave PAW DFT, on a perfect, fully ordered crystal. r²SCAN, PBEsol and RPBE each relaxed it at 0 K within its space group, and searched its primitive cell for a lower electronic or magnetic state. Each keeps its own lattice. The main method is r²SCAN, whose lattice and moments any further method takes, with no such search. Spin–orbit coupling is left out unless it's named. The linearised Boltzmann equation was solved with harmonic phonons and their couplings from density-functional perturbation theory. It leaves out thermal expansion, anharmonicity, defects, and scattering by other electrons or by spins. A mean resistivity is that of the mean conductivity. A mean free path is the Fermi surface's ρλ over the resistivity, unless it's weighted by the current.", "lab_check": "This method missed its lab check. At room temperature the main method differed from the measured phonon-limited resistivities of 10 compounds by a factor of 1.6 on average (7 too low). Studies of one compound can differ by 70%. It differed from 16 less certain values, most of which include defects' resistance, by a factor of 1.9 on average (15 too low).", "conventional_cell_by_method": {"r²SCAN": {"a_A": 4.0125, "b_A": 10.0843, "c_A": 3.7679}, "PBEsol": {"a_A": 3.977, "b_A": 10.0007, "c_A": 3.7367}, "RPBE": {"a_A": 4.0662, "b_A": 10.2264, "c_A": 3.8202}}, "primitive_cell_in_r²SCAN": {"vectors_A": [[2.0062, -5.0421, 0.0], [2.0062, 5.0421, 0.0], [0.0, 0.0, 3.7679]], "fractional_sites": [["Sc", 0.8636, 0.1364, 0.25], ["Sc", 0.1364, 0.8636, 0.75], ["Ge", 0.5897, 0.4103, 0.25], ["Ge", 0.4103, 0.5897, 0.75]]}, "by_method": {"r²SCAN": {"resistivity_uohm_cm": {"295 K": {"along a": 61.4, "along b": 32.7, "along c": 11.0, "mean": 21.8}, "373 K": {"along a": 79.8, "along b": 42.6, "along c": 14.3, "mean": 28.3}, "673 K": {"along a": 146.0, "along b": 79.1, "along c": 26.2, "mean": 52.1}}, "at_295_K": {"mean_free_path_nm": {"along a": 8.21, "along b": 9.02, "along c": 6.71}, "current_weighted_mean_free_path_nm": {"along a": 8.37, "along b": 9.17, "along c": 7.46}}, "on_the_0_K_Fermi_surface": {"electron_phonon_coupling": 0.28, "transport_coupling": {"along a": 0.29, "along b": 0.28, "along c": 0.331}, "log_mean_phonon_meV": 19.6, "squared_plasma_energy_eV2": {"along a": 5.08, "along b": 9.37, "along c": 33.1}}}, "PBEsol": {"resistivity_uohm_cm": {"295 K": {"along a": 55.2, "along b": 29.5, "along c": 9.92, "mean": 19.6}, "373 K": {"along a": 71.9, "along b": 38.5, "along c": 12.9, "mean": 25.6}, "673 K": {"along a": 133.0, "along b": 72.1, "along c": 24.0, "mean": 47.6}}, "at_295_K": {"mean_free_path_nm": {"along a": 8.79, "along b": 9.56, "along c": 7.3}, "current_weighted_mean_free_path_nm": {"along a": 8.94, "along b": 9.79, "along c": 7.97}}, "on_the_0_K_Fermi_surface": {"electron_phonon_coupling": 0.244, "transport_coupling": {"along a": 0.26, "along b": 0.247, "along c": 0.285}, "log_mean_phonon_meV": 20.1, "squared_plasma_energy_eV2": {"along a": 5.04, "along b": 9.13, "along c": 31.6}}}, "RPBE": {"resistivity_uohm_cm": {"295 K": {"along a": 65.6, "along b": 35.3, "along c": 11.9, "mean": 23.5}, "373 K": {"along a": 85.0, "along b": 45.8, "along c": 15.3, "mean": 30.3}, "673 K": {"along a": 155.0, "along b": 85.1, "along c": 28.3, "mean": 56.0}}, "at_295_K": {"mean_free_path_nm": {"along a": 7.64, "along b": 8.44, "along c": 6.4}, "current_weighted_mean_free_path_nm": {"along a": 7.84, "along b": 8.64, "along c": 7.03}}, "on_the_0_K_Fermi_surface": {"electron_phonon_coupling": 0.268, "transport_coupling": {"along a": 0.281, "along b": 0.269, "along c": 0.312}, "log_mean_phonon_meV": 18.3, "squared_plasma_energy_eV2": {"along a": 4.65, "along b": 8.42, "along c": 29.2}}}}, "mean_resistivity_at_295_K": {"range_across_methods_as_percent_of_their_mean": 18.0, "over_copper's_in_the_same_functional": {"r²SCAN": 13.1, "PBEsol": 12.1, "RPBE": 12.6}}, "convergence_in_r²SCAN_at_295_K": {"meshes": {"electrons": [16, 16, 16], "phonons": [4, 4, 4], "scattering": [16, 16, 16]}, "compared_with": "only a scattering mesh of half the divisions", "largest_change_of_the_resistivity_along_an_axis_percent": -0.7}, "run_times": ["r²SCAN relaxation of the crystal, with a search for lower electronic states, in the DFT code (4 atoms): 75 s on 32 vCPUs (AMD EPYC).", "PBEsol relaxation of the crystal, with a search for lower electronic states, in the DFT code (4 atoms): 82 s on 32 vCPUs (Intel Xeon).", "RPBE relaxation of the crystal, with a search for lower electronic states, in the DFT code (4 atoms): 124 s on 32 vCPUs (Intel Xeon).", "r²SCAN phonons and phonon-limited resistivity, in the DFT code, 2 runs (4 atoms): 71 to 112 s each on one H100.", "PBEsol phonons and phonon-limited resistivity, in the DFT code, 2 runs (4 atoms): 61 to 65 s each on one H100.", "RPBE phonons and phonon-limited resistivity, in the DFT code (4 atoms): 55 s on one H100.", "RPBE phonons and phonon-limited resistivity, in the DFT code (4 atoms): 501 s on 32 vCPUs (Intel Xeon)."]}